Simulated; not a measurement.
{"material": "Y₀.₅Bi₀.₅InO₃/PbTiO₃ on PbTiO₃(001)", "family": "junctions of perovskite oxides", "design": {"substrate": "PbTiO3", "face": "001", "first": "Y0.5Bi0.5InO3", "second": "PbTiO3"}, "junction": "Y₀.₅Bi₀.₅InO₃/PbTiO₃ on PbTiO₃(001)", "structure": "perovskite", "substrate": "PbTiO₃", "face": "(001)", "method": {"program": "dft", "version": "0.2.0 for most permittivities and relaxations of superlattices", "settings": "PAW at 520 eV. Each layer is relaxed in r²SCAN as a strained bulk crystal. Its band edges are those of a dielectric-dependent hybrid, which is PBE0 with its share of exact exchange set once to the inverse of the layer's electronic permittivity in r²SCAN. r²SCAN adds the shifts from a finer k-mesh and from spin–orbit coupling. The potentials at the atoms of an r²SCAN superlattice line up the two layers, whose middles are held while the interfaces relax, and the barriers are the mean of its two interfaces'."}, "check_against_measurements": {"summary": "The barrier for holes was compared with five measured junctions (Schafranek et al., 2011; Treske et al., 2015; Baniecki et al., 2017; Kim et al., 2019; Hoffmann et al., 2026), which are too few for a verdict. Two of the five are photoemission values that their authors think 0.3 and 0.4 eV too small, and two more junctions were left out since laboratories disagree. Its mean error was 0.58 eV in a value, more than the measured values' mean size of 0.34 eV, and 0.43 eV in a change between two junctions, which beats predicting no change (0.73 eV) only through one of the five. Two barriers calculated as 1.1 eV were measured as 0.16 and 0.30 eV, and one calculated as −0.54 eV as 0.15 eV. HSE06, which hadn't been chosen beforehand, did better on the same five, with 0.37 eV in a value and 0.16 eV in a change. The barrier for electrons did worse than predicting no change, with a mean error of 1.2 eV on six junctions, whose values were derived from valence offsets and gaps, or from tunnelling fits that their authors call underestimates (Kim et al., 2017 and 2019; Cho et al., 2021). Alloys and the gaps are unchecked.", "properties": {"barrier for holes": {"bar": "missed, with too few cases, an error in a change of 0.43 eV, against a bar of 0.35 and 0.73 for predicting no change, and an error in a value of 0.58 eV, against a bar of 0.17", "least_change_taken_as_resolved": "0.75 eV"}}, "failed": {"barrier for electrons": "an error in a change of 0.83 eV, against a bar of 0.13 and 0.27 for predicting no change"}}, "warnings": "An alloy is one small ordered cell, the interfaces are undoped, and the atoms don't vibrate. Whether a layer could be grown, or would relax its strain, separate or take another structure, is untested. Each bulk layer keeps a centre of inversion, so a ferroelectric is calculated unpolarised. The superlattice's free planes can polarise. In five junctions with a titanate, barring their moves in the plane changed the r²SCAN line-up by up to 0.05 eV. Relaxed in the DFT code's r²SCAN, eleven alloys' lattice constants lay from 0.1% below to 0.8% above the interpolated ones, so an alloy's strains can be out by that much. Two B cations in equal amounts are in rock-salt order, whose gap may be far from a random alloy's. The layers share an AO plane at one interface and a BO₂ plane at the other, and the barriers are the mean of the two. Those planes leave no charge even where the cations' valences differ, so any electron gas is left out.", "definitions": "The barrier for electrons is the second layer's conduction edge less the first's, and that for holes is the first's valence edge less the second's. Of the four methods, the last is the result, and the only one that the check against measurements speaks of. The substrate only sets the lattice in the plane. Strain is positive under tension, against a lattice that in an alloy is interpolated linearly between calculated ones.", "barriers_from_the_first_layer_into_the_second_eV": {"r²SCAN": {"electrons": -1.987, "holes": 0.276}, "HSE06": {"electrons": -1.772, "holes": 0.136}, "dielectric-dependent hybrid": {"electrons": -2.022, "holes": -0.139}, "that hybrid with spin–orbit coupling": {"electrons": -1.589, "holes": -0.137}}, "calculated_alignment": "straddling (type I)", "layers": [{"material": "Y₀.₅Bi₀.₅InO₃", "is_an_ordered_model_of_an_alloy": true, "strains_along_the_cell_vectors_in_the_plane_percent": [-2.96, -2.96], "principal_strains_in_the_plane_percent": [-2.96, -2.96], "strain_along_the_growth_percent": 4.18, "mean_bonds_A": {"In–O": 2.16}, "mean_B_O_B_angles_degrees": {"in the plane": 137.2, "across the plane": 139.2}, "electronic_permittivity_r2scan": 4.95, "share_of_exact_exchange": 0.202, "orbitals_of_the_edges_r2scan": {"valence": {"O 2s": 0.008, "O 2p": 0.807, "In 5p": 0.008, "Y 4d": 0.019, "Bi 6s": 0.148}, "conduction": {"O 2s": 0.145, "O 2p": 0.167, "In 5s": 0.187, "In 5p": 0.031, "Y 5s": 0.031, "Y 4d": 0.081, "Bi 6s": 0.023, "Bi 6p": 0.334}}, "gap_eV": {"r²SCAN": 3.58, "HSE06": 4.317, "dielectric-dependent hybrid": 4.661, "that hybrid with spin–orbit coupling": 4.193}, "structure_before_relaxing_A": {"symbols": ["O", "O", "O", "O", "O", "O", "O", "O", "O", "O", "O", "O", "In", "In", "In", "In", "Y", "Bi", "Y", "Bi"], "cell": [[5.564, 0.0, 0.0], [0.0, 5.564, 0.0], [0.0, 0.0, 8.25676]], "positions": [[1.2519, 1.5301, -0.206422], [4.0339, 1.2519, 0.206422], [1.5301, 4.3121, -0.206422], [4.3121, 4.0339, 0.206422], [0.278197, 0.0, 2.06419], [2.503803, 2.782, 2.06419], [1.2519, 1.5301, 4.334801], [4.0339, 1.2519, 3.921958], [1.5301, 4.3121, 4.334801], [4.3121, 4.0339, 3.921958], [-0.278197, 0.0, 6.19257], [3.060197, 2.782, 6.19257], [0.0, 0.0, 0.0], [2.782, 2.782, 0.0], [0.0, 0.0, 4.12838], [2.782, 2.782, 4.12838], [2.782, 0.0, 2.06419], [0.0, 2.782, 2.06419], [2.782, 0.0, 6.19257], [0.0, 2.782, 6.19257]]}, "structure_after_relaxing_A": {"symbols": ["O", "O", "O", "O", "O", "O", "O", "O", "O", "O", "O", "O", "In", "In", "In", "In", "Y", "Bi", "Y", "Bi"], "cell": [[5.564, 0.0, 0.0], [0.0, 5.564, 0.0], [0.0, 0.0, 8.44793]], "positions": [[1.091039, 1.675707, 7.800213], [3.795207, 1.037817, 0.574279], [1.768793, 4.526183, 7.873651], [4.472961, 3.888293, 0.647717], [0.767448, 0.218814, 2.111982], [2.084382, 3.116335, 2.111982], [1.091039, 1.675707, 4.871682], [3.795207, 1.037817, 3.649686], [1.768793, 4.526183, 4.798244], [4.472961, 3.888293, 3.576248], [4.796552, -0.218814, 6.335947], [3.479618, 2.447665, 6.335947], [0.0, 0.0, 0.0], [2.782, 2.782, 0.0], [0.0, 0.0, 4.223965], [2.782, 2.782, 4.223965], [2.901099, -0.294576, 2.111982], [-0.088633, 2.536527, 2.111982], [2.662901, 0.294576, 6.335947], [0.088633, 3.027473, 6.335947]]}}, {"material": "PbTiO₃", "is_an_ordered_model_of_an_alloy": false, "strains_along_the_cell_vectors_in_the_plane_percent": [0.0, 0.0], "principal_strains_in_the_plane_percent": [-0.0, -0.0], "strain_along_the_growth_percent": -0.04, "mean_bonds_A": {"Ti–O": 1.969}, "mean_B_O_B_angles_degrees": {"in the plane": 175.1, "across the plane": 173.2}, "electronic_permittivity_r2scan": 7.59, "share_of_exact_exchange": 0.132, "orbitals_of_the_edges_r2scan": {"valence": {"O 2p": 0.735, "Pb 6s": 0.264}, "conduction": {"Ti 3d": 0.999}}, "gap_eV": {"r²SCAN": 1.869, "HSE06": 2.681, "dielectric-dependent hybrid": 2.5, "that hybrid with spin–orbit coupling": 2.467}, "structure_before_relaxing_A": {"symbols": ["O", "O", "O", "O", "O", "O", "O", "O", "O", "O", "O", "O", "Ti", "Ti", "Ti", "Ti", "Pb", "Pb", "Pb", "Pb"], "cell": [[5.564, 0.0, 0.0], [0.0, 5.564, 0.0], [0.0, 0.0, 7.869]], "positions": [[1.2519, 1.5301, -0.196717], [4.0339, 1.2519, 0.196717], [1.5301, 4.3121, -0.196717], [4.3121, 4.0339, 0.196717], [0.278211, 0.0, 1.96725], [2.503789, 2.782, 1.96725], [1.2519, 1.5301, 4.131217], [4.0339, 1.2519, 3.737783], [1.5301, 4.3121, 4.131217], [4.3121, 4.0339, 3.737783], [-0.278211, 0.0, 5.90175], [3.060211, 2.782, 5.90175], [0.0, 0.0, 0.0], [2.782, 2.782, 0.0], [0.0, 0.0, 3.9345], [2.782, 2.782, 3.9345], [2.782, 0.0, 1.96725], [0.0, 2.782, 1.96725], [2.782, 0.0, 5.90175], [0.0, 2.782, 5.90175]]}, "structure_after_relaxing_A": {"symbols": ["O", "O", "O", "O", "O", "O", "O", "O", "O", "O", "O", "O", "Ti", "Ti", "Ti", "Ti", "Pb", "Pb", "Pb", "Pb"], "cell": [[5.564, 0.0, 0.0], [0.0, 5.564, 0.0], [0.0, 0.0, 7.865504]], "positions": [[1.386644, 1.395378, 7.780727], [4.168644, 1.386622, 0.084777], [1.395356, 4.177378, 7.780727], [4.177356, 4.168622, 0.084777], [0.11745, 0.000307, 1.966376], [2.66455, 2.782307, 1.966376], [1.386644, 1.395378, 4.017528], [4.168644, 1.386622, 3.847975], [1.395356, 4.177378, 4.017528], [4.177356, 4.168622, 3.847975], [5.44655, -0.000307, 5.899128], [2.89945, 2.781693, 5.899128], [-0.0, 0.0, 0.0], [2.782, 2.782, 0.0], [-0.0, 0.0, 3.932752], [2.782, 2.782, 3.932752], [2.786169, -0.000458, 1.966376], [-0.004169, 2.781542, 1.966376], [2.777831, 0.000458, 5.899128], [0.004169, 2.782458, 5.899128]]}}], "superlattice": {"thicknesses_A": {"PbTiO₃": 21.6, "Y₀.₅Bi₀.₅InO₃": 27.5}, "atoms_held": [1, 3, 6, 8, 11, 14, 17, 20, 23, 26, 29, 31, 34, 36, 39, 42, 45, 48, 51, 53, 56, 59, 63, 66, 70, 73, 76, 79, 82, 85, 89, 92, 95, 98, 102, 105, 108, 111, 115, 118], "structure_before_relaxing_A": {"symbols": ["O", "O", "O", "O", "O", "O", "O", "O", "O", "O", "O", "O", "O", "O", "O", "O", "O", "O", "O", "O", "O", "O", "O", "O", "O", "O", "O", "O", "O", "O", "O", "O", "O", "Ti", "Ti", "Ti", "Ti", "Ti", "Ti", "Ti", "Ti", "Ti", "Ti", "Ti", "Pb", "Pb", "Pb", "Pb", "Pb", "Pb", "Pb", "Pb", "Pb", "Pb", "Pb", "O", "O", "O", "O", "O", "O", "O", "O", "O", "O", "O", "O", "O", "O", "O", "O", "O", "O", "O", "O", "O", "O", "O", "O", "O", "O", "O", "O", "O", "O", "O", "O", "O", "O", "O", "O", "O", "O", "O", "In", "In", "In", "In", "In", "In", "In", "In", "In", "In", "In", "In", "In", "Y", "Y", "Y", "Bi", "Bi", "Bi", "Y", "Y", "Y", "Y", "Bi", "Bi", "Bi"], "cell": [[5.564, 0.0, 0.0], [0.0, 5.564, 0.0], [0.0, 0.0, 49.085908]], "positions": [[1.386644, 1.395378, 49.001132], [1.386644, 1.395378, 7.780727], [1.386644, 1.395378, 15.646231], [4.168644, 1.386622, 7.950281], [4.168644, 1.386622, 15.815785], [1.395356, 4.177378, 49.001132], [1.395356, 4.177378, 7.780727], [1.395356, 4.177378, 15.646231], [4.177356, 4.168622, 7.950281], [4.177356, 4.168622, 15.815785], [0.11745, 0.000307, 1.966376], [0.11745, 0.000307, 9.83188], [0.11745, 0.000307, 17.697384], [2.66455, 2.782307, 1.966376], [2.66455, 2.782307, 9.83188], [2.66455, 2.782307, 17.697384], [1.386644, 1.395378, 4.017528], [1.386644, 1.395378, 11.883032], [1.386644, 1.395378, 19.748536], [4.168644, 1.386622, 3.847975], [4.168644, 1.386622, 11.713479], [4.168644, 1.386622, 19.578983], [1.395356, 4.177378, 4.017528], [1.395356, 4.177378, 11.883032], [1.395356, 4.177378, 19.748536], [4.177356, 4.168622, 3.847975], [4.177356, 4.168622, 11.713479], [4.177356, 4.168622, 19.578983], [5.44655, 5.563693, 5.899128], [5.44655, 5.563693, 13.764632], [2.89945, 2.781693, 5.899128], [2.89945, 2.781693, 13.764632], [2.89945, 2.781693, 21.630136], [0.0, 0.0, 0.0], [0.0, 0.0, 7.865504], [0.0, 0.0, 15.731008], [2.782, 2.782, 7.865504], [2.782, 2.782, 15.731008], [0.0, 0.0, 3.932752], [0.0, 0.0, 11.798256], [0.0, 0.0, 19.66376], [2.782, 2.782, 3.932752], [2.782, 2.782, 11.798256], [2.782, 2.782, 19.66376], [2.786169, 5.563542, 1.966376], [2.786169, 5.563542, 9.83188], [2.786169, 5.563542, 17.697384], [5.559831, 2.781542, 1.966376], [5.559831, 2.781542, 9.83188], [5.559831, 2.781542, 17.697384], [2.777831, 0.000458, 5.899128], [2.777831, 0.000458, 13.764632], [0.004169, 2.782458, 5.899128], [0.004169, 2.782458, 13.764632], [0.004169, 2.782458, 21.630136], [1.091039, 1.675707, 23.094402], [1.091039, 1.675707, 31.542332], [1.091039, 1.675707, 39.990262], [3.795207, 1.037817, 24.316398], [3.795207, 1.037817, 32.764328], [3.795207, 1.037817, 41.212258], [3.795207, 1.037817, 0.574279], [1.768793, 4.526183, 23.16784], [1.768793, 4.526183, 31.61577], [1.768793, 4.526183, 40.0637], [4.472961, 3.888293, 24.389836], [4.472961, 3.888293, 32.837766], [4.472961, 3.888293, 41.285696], [4.472961, 3.888293, 0.647717], [0.767448, 0.218814, 25.854101], [0.767448, 0.218814, 34.302031], [0.767448, 0.218814, 42.749961], [2.084382, 3.116335, 25.854101], [2.084382, 3.116335, 34.302031], [2.084382, 3.116335, 42.749961], [1.091039, 1.675707, 28.613801], [1.091039, 1.675707, 37.061731], [1.091039, 1.675707, 45.509661], [3.795207, 1.037817, 27.391805], [3.795207, 1.037817, 35.839735], [3.795207, 1.037817, 44.287665], [1.768793, 4.526183, 28.540363], [1.768793, 4.526183, 36.988293], [1.768793, 4.526183, 45.436223], [4.472961, 3.888293, 27.318367], [4.472961, 3.888293, 35.766297], [4.472961, 3.888293, 44.214227], [4.796552, 5.345186, 21.630136], [4.796552, 5.345186, 30.078066], [4.796552, 5.345186, 38.525996], [4.796552, 5.345186, 46.973926], [3.479618, 2.447665, 30.078066], [3.479618, 2.447665, 38.525996], [3.479618, 2.447665, 46.973926], [0.0, 0.0, 23.742119], [0.0, 0.0, 32.190049], [0.0, 0.0, 40.637979], [2.782, 2.782, 23.742119], [2.782, 2.782, 32.190049], [2.782, 2.782, 40.637979], [2.782, 2.782, 0.0], [0.0, 0.0, 27.966084], [0.0, 0.0, 36.414014], [0.0, 0.0, 44.861944], [2.782, 2.782, 27.966084], [2.782, 2.782, 36.414014], [2.782, 2.782, 44.861944], [2.901099, 5.269424, 25.854101], [2.901099, 5.269424, 34.302031], [2.901099, 5.269424, 42.749961], [5.475367, 2.536527, 25.854101], [5.475367, 2.536527, 34.302031], [5.475367, 2.536527, 42.749961], [2.662901, 0.294576, 21.630136], [2.662901, 0.294576, 30.078066], [2.662901, 0.294576, 38.525996], [2.662901, 0.294576, 46.973926], [0.088633, 3.027473, 30.078066], [0.088633, 3.027473, 38.525996], [0.088633, 3.027473, 46.973926]]}, "structure_after_relaxing_A": {"symbols": ["O", "O", "O", "O", "O", "O", "O", "O", "O", "O", "O", "O", "O", "O", "O", "O", "O", "O", "O", "O", "O", "O", "O", "O", "O", "O", "O", "O", "O", "O", "O", "O", "O", "Ti", "Ti", "Ti", "Ti", "Ti", "Ti", "Ti", "Ti", "Ti", "Ti", "Ti", "Pb", "Pb", "Pb", "Pb", "Pb", "Pb", "Pb", "Pb", "Pb", "Pb", "Pb", "O", "O", "O", "O", "O", "O", "O", "O", "O", "O", "O", "O", "O", "O", "O", "O", "O", "O", "O", "O", "O", "O", "O", "O", "O", "O", "O", "O", "O", "O", "O", "O", "O", "O", "O", "O", "O", "O", "O", "In", "In", "In", "In", "In", "In", "In", "In", "In", "In", "In", "In", "In", "Y", "Y", "Y", "Bi", "Bi", "Bi", "Y", "Y", "Y", "Y", "Bi", "Bi", "Bi"], "cell": [[5.564, 0.0, 0.0], [0.0, 5.564, 0.0], [0.0, 0.0, 49.085908]], "positions": [[1.075856, 1.549932, 48.516632], [1.386644, 1.395378, 7.780727], [1.415862, 1.311525, 15.628743], [4.168644, 1.386622, 7.950281], [4.174618, 1.35139, 15.833506], [1.610902, 4.53253, 48.490776], [1.395356, 4.177378, 7.780727], [1.353497, 4.089815, 15.622279], [4.177356, 4.168622, 7.950281], [4.162622, 4.125688, 15.831379], [0.181349, -0.04724, 1.894599], [0.11745, 0.000307, 9.83188], [0.179853, -0.091965, 17.709553], [2.575269, 2.634387, 2.001065], [2.66455, 2.782307, 9.83188], [2.579312, 2.714549, 17.716753], [1.396296, 1.301088, 4.053343], [1.386644, 1.395378, 11.883032], [1.253485, 1.441608, 19.957732], [4.145902, 1.299097, 3.839031], [4.168644, 1.386622, 11.713479], [3.987839, 1.195685, 19.468149], [1.360887, 4.093673, 4.024464], [1.395356, 4.177378, 11.883032], [1.625367, 4.353108, 20.026153], [4.183606, 4.087498, 3.817279], [4.177356, 4.168622, 11.713479], [4.332107, 4.007857, 19.482631], [5.429764, 5.480584, 5.893957], [5.44655, 5.563693, 13.764632], [2.902044, 2.713054, 5.89948], [2.89945, 2.781693, 13.764632], [3.194071, 2.563541, 21.528194], [-0.126118, 0.042424, -0.174788], [0.0, 0.0, 7.865504], [-0.012651, 0.091874, 15.75071], [2.782, 2.782, 7.865504], [2.764513, 2.871824, 15.739392], [-0.001852, 0.10178, 3.901516], [0.0, 0.0, 11.798256], [-0.116927, 0.131446, 19.748844], [2.766313, 2.883891, 3.933415], [2.782, 2.782, 11.798256], [2.847548, 2.943454, 19.716433], [2.732665, 5.739123, 2.01298], [2.786169, 5.563542, 9.83188], [2.711655, 5.74629, 17.658874], [5.559519, 2.942045, 2.035359], [5.559831, 2.781542, 9.83188], [5.560008, 2.966996, 17.637832], [2.785791, 0.149044, 5.918422], [2.777831, 0.000458, 13.764632], [-0.006055, 2.938906, 5.922657], [0.004169, 2.782458, 13.764632], [0.120713, 2.956745, 21.651874], [1.293858, 1.552146, 23.088045], [1.091039, 1.675707, 31.542332], [1.10164, 1.675521, 39.979808], [3.960189, 1.096472, 24.324945], [3.795207, 1.037817, 32.764328], [3.813542, 1.054463, 41.215474], [3.866276, 0.975666, 0.043798], [1.877836, 4.531251, 23.155269], [1.768793, 4.526183, 31.61577], [1.762119, 4.518442, 40.044941], [4.531339, 3.908261, 24.368611], [4.472961, 3.888293, 32.837766], [4.463518, 3.911384, 41.294976], [4.657481, 3.84823, 0.037138], [0.850636, 0.231947, 25.881575], [0.767448, 0.218814, 34.302031], [0.809219, 0.236904, 42.724538], [2.142707, 3.135552, 25.848897], [2.084382, 3.116335, 34.302031], [2.101718, 3.129541, 42.744262], [1.133186, 1.677444, 28.620113], [1.091039, 1.675707, 37.061731], [1.169913, 1.637661, 45.556993], [3.869186, 1.078052, 27.34931], [3.795207, 1.037817, 35.839735], [3.883843, 1.079403, 44.250233], [1.795778, 4.523421, 28.566203], [1.768793, 4.526183, 36.988293], [1.842307, 4.560622, 45.408333], [4.490813, 3.918768, 27.298184], [4.472961, 3.888293, 35.766297], [4.512024, 3.90499, 44.229459], [4.970125, 5.554711, 21.596013], [4.811535, 5.349728, 30.073393], [4.796552, 5.345186, 38.525996], [4.913924, 5.403653, 46.98566], [3.49841, 2.449468, 30.078644], [3.479618, 2.447665, 38.525996], [3.441184, 2.508407, 46.904748], [0.131234, -0.016693, 23.782772], [0.0, 0.0, 32.190049], [0.010752, 0.005791, 40.633012], [2.824326, 2.781317, 23.761555], [2.782, 2.782, 32.190049], [2.783291, 2.787962, 40.638021], [2.795354, 2.869854, -0.114516], [0.043323, 0.00287, 27.970939], [0.0, 0.0, 36.414014], [0.079062, 0.014691, 44.818379], [2.812727, 2.793226, 27.959758], [2.782, 2.782, 36.414014], [2.779741, 2.785086, 44.827459], [2.984916, 5.284263, 25.820504], [2.901099, 5.269424, 34.302031], [2.939717, 5.278173, 42.763145], [5.501998, 2.530893, 25.857838], [5.475367, 2.536527, 34.302031], [5.469828, 2.546179, 42.7453], [2.682882, 0.315353, 21.567397], [2.678172, 0.299193, 30.095056], [2.662901, 0.294576, 38.525996], [2.668435, 0.32958, 46.992254], [0.10947, 3.030913, 30.075314], [0.088633, 3.027473, 38.525996], [0.046471, 3.057372, 47.030575]]}}, "run_times": ["r²SCAN relaxation of a strained layer in the DFT code, 4 runs (20 atoms): 33 to 128 s each on 16 vCPUs (AMD EPYC, Intel Xeon).", "r²SCAN bands and permittivity of a strained layer in the DFT code, 2 runs (20 atoms): 102 to 155 s each on 16 vCPUs (Intel Xeon).", "r²SCAN, HSE06, dielectric-dependent hybrid and spin–orbit levels of a strained layer in the DFT code, 2 runs (20 atoms): 115 to 176 s each on 16 vCPUs (AMD EPYC).", "r²SCAN relaxation of the superlattice (120 atoms): 431 s on 16 vCPUs (Intel Xeon)."]}